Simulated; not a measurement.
{"formula": "PuNCl", "space_group": "R-3m", "property": "magnetic ground state among collinear orders", "method": {"name": "r²SCAN+rVV10", "program": "dft", "known_error": "On compounds of Ce, Yb and the actinides in our tests, it told rightly whether a magnet has a net moment or is an antiferromagnet in 29 of 41, and gave moments to 30 of 43 that have no magnetic order."}, "notes": ["The moments are spins alone, and a site's is that within a sphere whose radius is about 0.4 of its atom's shortest bond.", "A partly filled 5f shell has several states in r²SCAN, and a calculation can end in one that is up to 0.1 eV per atom above the lowest, with another gap and another ranking of the magnetic orders.", "The moments on plutonium are the spins alone, without the orbital moment, which opposes the spin and is usually as large or larger. The real moments on plutonium, and their order, may be quite different, or they may vanish.", "r²SCAN puts the filled 5f levels of plutonium too high and the empty ones too low, so the real gap may be much wider than r²SCAN's, as it was by 1.5 to 2 eV in our tests of three dioxides."], "caution": "Some of these results are doubtful; see the notes after them.", "values": {"magnetic_order": "ferromagnetic", "kind_of_order_is_decided_in_this_method": false, "net_moment_μB_per_formula_unit": 4.0, "magnetisation_T": 0.79, "site_moments_μB": {"Pu": 3.65, "N": -0.23}, "list_of_orders": [{"order": "parallel spins", "energy_meV_per_magnetic_atom": 0}, {"order": "spins opposed in none of the Pu–Pu pairs at 3.57 Å, none at 3.59 Å and half at 6.51 Å", "energy_meV_per_magnetic_atom": 0.2}, {"order": "spins opposed in 1/4 of the Pu–Pu pairs at 3.57 Å, none at 3.59 Å and half at 6.51 Å", "energy_meV_per_magnetic_atom": 48}, {"order": "spins opposed in none of the Pu–Pu pairs at 3.57 Å, all at 3.59 Å and half at 6.51 Å", "energy_meV_per_magnetic_atom": 74}, {"order": "spins opposed in all of the Pu–Pu pairs at 3.57 Å, all at 3.59 Å and half at 6.51 Å", "energy_meV_per_magnetic_atom": 89}]}, "structure": {"cell": {"a": 3.83, "c": 27.939}, "sites": [["Pu", "6c", 0, 0, 0.1164], ["N", "6c", 0, 0, 0.1967], ["Cl", "6c", 0, 0, 0.3849]], "relaxed_in": "r²SCAN+rVV10", "starting_structure": "a calculated one from the Alexandria database"}, "ground_state": {"method": "r²SCAN+rVV10", "program": "dft", "energy_above_hull_meV_per_atom": null}, "notes_on_the_results": {"notes": ["By their coarse meshes of k-points, the list's energies can be several meV off.", "The magnetic order is undecided, since the lowest states are too close to rank with confidence. One of them has opposed spins and no net moment, and the values are for another.", "This is the lowest state found from 17 collinear starts. The list's distances and energies, per Pu, are from rougher runs with fewer k-points, on the structure relaxed from parallel spins. With the full k-points, and relaxed only where that promised a gain, the best other state lies 0.3 meV per Pu higher. The list leaves out further states, from +74 up.", "An order of the f orbitals strains the crystal by up to 0.7% and shifts atoms by up to 0.04 Å, which is averaged out in the structure that is given. Before that averaging, half of Pu has 4 N (2 at 2.25, 1 at 2.28 and 1 at 2.33 Å) and half has 4 N (1 at 2.24 and 3 at 2.28 Å).", "The f electrons can settle in several states here, and a plain start needn't reach the lowest. So after a first relaxation and search of the magnetic orders, the DFT code searched for it, on coarse settings and with no symmetry imposed. The r²SCAN+rVV10 structure and order were then found again, starting from that search's orbitals, which may have less symmetry than the structure that is given. A lower state may still exist, as in a larger cell. The starts and orders that this record tells of are the second search's. Each search of the orbitals was also tried with a negligible U, of 10⁻⁶ eV, which can change where it ends. The crystal isn't compared with competing phases, since their orbitals weren't searched in that way. Even so, it lies at least about 8 meV per atom above another structure of this formula, one built by analogy with a form of UNCl. The ground state wasn't run with spin–orbit coupling, since such a run can't be started from chosen orbitals here."]}}